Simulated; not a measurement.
{"material": "β-AlGaO₃/β-Al₁.₂₅In₀.₂₅Ga₀.₅O₃ on β-AlGaO₃(−201)", "family": "junctions of β-Ga₂O₃'s alloys", "design": {"substrate": "beta-AlGaO3", "face": "-201", "first": "beta-AlGaO3", "second": "beta-Al1.25In0.25Ga0.5O3"}, "junction": "β-AlGaO₃/β-Al₁.₂₅In₀.₂₅Ga₀.₅O₃ on β-AlGaO₃(−201)", "structure": "β-gallia", "substrate": "β-AlGaO₃", "face": "(−201)", "method": {"program": "dft", "version": "0.2.0 for most permittivities and relaxations of superlattices", "settings": "PAW at 520 eV. Each layer is relaxed in r²SCAN as a strained bulk crystal. Its band edges are those of a dielectric-dependent hybrid, which is PBE0 with its share of exact exchange set once to the inverse of the layer's electronic permittivity in r²SCAN. r²SCAN adds the shifts from a finer k-mesh and from spin–orbit coupling. The potentials at the atoms of an r²SCAN superlattice line up the two layers, whose middles are held while the interfaces relax, and the barriers are the mean of its two interfaces'."}, "check_against_measurements": {"summary": "The barrier for electrons was compared with 10 measured junctions of β-(Al,Ga)₂O₃ on β-Ga₂O₃ (Bhuiyan et al., 2020, 2021 and 2023; Wakabayashi et al., 2018), each a valence offset from photoemission plus measured gaps, with up to 52% Al, which was rounded to eighths. Its mean error was 0.07 eV in a value and 0.12 eV in a change between two junctions, but nine of the ten come from one laboratory and are uncertain by 0.15 to 0.2 eV, and four are on (100), which isn't offered here since its calculated value depends by up to 0.2 eV on where the alloy's cell is cut. The barrier for holes, on which the type of alignment rests, failed its check, and the face's effect, alloys with In or more Al, other substrates and the gaps are unchecked.", "properties": {"barrier for electrons": {"bar": "met", "least_change_taken_as_resolved": "0.2 eV"}}, "failed": {"barrier for holes": "an error in a change of 0.133 eV, against a bar of 0.06 and 0.125 for predicting no change"}}, "warnings": "An alloy is one small ordered cell, the interfaces are undoped, and the atoms don't vibrate. Whether a layer could be grown, or would relax its strain, separate or take another structure, is untested.", "definitions": "The barrier for electrons is the second layer's conduction edge less the first's, and that for holes is the first's valence edge less the second's. Of the four methods, the last is the result, and the only one that the check against measurements speaks of. The substrate only sets the lattice in the plane. Strain is positive under tension, against a lattice that in an alloy is interpolated linearly between calculated ones.", "barriers_from_the_first_layer_into_the_second_eV": {"r²SCAN": {"electrons": -0.081, "holes": -0.189}, "HSE06": {"electrons": -0.119, "holes": -0.182}, "dielectric-dependent hybrid": {"electrons": -0.117, "holes": -0.151}, "that hybrid with spin–orbit coupling": {"electrons": -0.117, "holes": -0.151}}, "calculated_alignment": "straddling (type I)", "layers": [{"material": "β-AlGaO₃", "is_an_ordered_model_of_an_alloy": true, "strains_along_the_cell_vectors_in_the_plane_percent": [0.0, 0.0], "principal_strains_in_the_plane_percent": [0.0, 0.0], "strain_along_the_growth_percent": -0.14, "mean_bonds_A": {"Al–O": 1.932, "Ga–O in tetrahedra": 1.842}, "electronic_permittivity_r2scan": 3.34, "share_of_exact_exchange": 0.299, "orbitals_of_the_edges_r2scan": {"valence": {"O 2p": 0.981, "Ga 4p": 0.007}, "conduction": {"O 2s": 0.309, "O 2p": 0.058, "Al 3s": 0.198, "Ga 4s": 0.426, "Ga 4p": 0.007}}, "gap_eV": {"r²SCAN": 3.95, "HSE06": 5.083, "dielectric-dependent hybrid": 6.335, "that hybrid with spin–orbit coupling": 6.335}, "structure_before_relaxing_A": {"symbols": ["O", "O", "O", "O", "O", "O", "O", "O", "O", "O", "O", "O", "Al", "Al", "Al", "Al", "Ga", "Ga", "Ga", "Ga"], "cell": [[14.462054, 0.0, 0.0], [0.0, 2.974, 0.0], [3.370981, 0.0, 4.613706]], "positions": [[3.233438, 0.0, 1.001174], [10.464465, 1.487, 1.001174], [12.817431, 0.0, 1.015015], [5.586404, 1.487, 1.015015], [8.066489, 0.0, 1.222632], [15.297516, 1.487, 1.222632], [9.766546, 0.0, 3.391074], [2.535519, 1.487, 3.391074], [5.015604, 0.0, 3.598691], [12.246631, 1.487, 3.598691], [14.599597, 0.0, 3.612532], [7.36857, 1.487, 3.612532], [4.937324, 0.0, 0.027682], [12.168351, 1.487, 0.027682], [12.895711, 0.0, 4.586024], [5.664684, 1.487, 4.586024], [14.458297, 0.0, 1.776277], [7.22727, 1.487, 1.776277], [3.374738, 0.0, 2.837429], [10.605765, 1.487, 2.837429]]}, "structure_after_relaxing_A": {"symbols": ["O", "O", "O", "O", "O", "O", "O", "O", "O", "O", "O", "O", "Al", "Al", "Al", "Al", "Ga", "Ga", "Ga", "Ga"], "cell": [[14.462054, 0.0, 0.0], [0.0, 2.974, 0.0], [3.391193, 0.0, 4.607455]], "positions": [[3.250216, -0.0, 0.974133], [10.481243, 1.487, 0.974133], [12.80004, -0.0, 0.975283], [5.569013, 1.487, 0.975283], [8.118379, -0.0, 1.18213], [15.349406, 1.487, 1.18213], [9.734869, 0.0, 3.425325], [2.503841, 1.487, 3.425325], [5.053207, -0.0, 3.632172], [12.284234, 1.487, 3.632172], [14.603032, -0.0, 3.633322], [7.372004, 1.487, 3.633322], [4.919969, -0.0, 0.009762], [12.150996, 1.487, 0.009762], [12.933278, -0.0, 4.597693], [5.702251, 1.487, 4.597693], [14.450998, -0.0, 1.769082], [7.21997, 1.487, 1.769082], [3.40225, -0.0, 2.838372], [10.633277, 1.487, 2.838372]]}}, {"material": "β-Al₁.₂₅In₀.₂₅Ga₀.₅O₃", "is_an_ordered_model_of_an_alloy": true, "strains_along_the_cell_vectors_in_the_plane_percent": [-1.29, -1.03], "principal_strains_in_the_plane_percent": [-1.29, -1.03], "strain_along_the_growth_percent": 0.97, "mean_bonds_A": {"In–O": 2.118, "Al–O": 1.939, "Al–O in tetrahedra": 1.777, "Ga–O in tetrahedra": 1.831}, "electronic_permittivity_r2scan": 3.3, "share_of_exact_exchange": 0.303, "orbitals_of_the_edges_r2scan": {"valence": {"O 2p": 0.977, "Al 3p": 0.012}, "conduction": {"O 2s": 0.277, "O 2p": 0.119, "In 5s": 0.177, "In 5p": 0.009, "Al 3s": 0.147, "Al 3p": 0.015, "Ga 4s": 0.251}}, "gap_eV": {"r²SCAN": 3.68, "HSE06": 4.782, "dielectric-dependent hybrid": 6.067, "that hybrid with spin–orbit coupling": 6.067}, "structure_before_relaxing_A": {"symbols": ["O", "O", "O", "O", "O", "O", "O", "O", "O", "O", "O", "O", "In", "Al", "Al", "Al", "Al", "Ga", "Al", "Ga"], "cell": [[14.462054, 0.0, 0.0], [0.0, 2.974, 0.0], [3.415919, 0.0, 4.666798]], "positions": [[3.24319, 0.0, 1.012695], [10.474217, 1.487, 1.012695], [12.827317, 0.0, 1.026695], [5.59629, 1.487, 1.026695], [8.078397, 0.0, 1.236701], [15.309425, 1.487, 1.236701], [9.799576, 0.0, 3.430096], [2.568549, 1.487, 3.430096], [5.050656, 0.0, 3.640102], [12.281683, 1.487, 3.640102], [14.634783, 0.0, 3.654103], [7.403756, 1.487, 3.654103], [4.937594, 0.0, 0.028001], [12.168621, 1.487, 0.028001], [12.940379, 0.0, 4.638797], [5.709352, 1.487, 4.638797], [14.475598, 0.0, 1.796717], [7.244571, 1.487, 1.796717], [3.402375, 0.0, 2.870081], [10.633402, 1.487, 2.870081]]}, "structure_after_relaxing_A": {"symbols": ["O", "O", "O", "O", "O", "O", "O", "O", "O", "O", "O", "O", "In", "Al", "Al", "Al", "Al", "Ga", "Al", "Ga"], "cell": [[14.462054, 0.0, 0.0], [0.0, 2.974, 0.0], [3.390724, 0.0, 4.678965]], "positions": [[3.033031, -0.0, 1.111595], [10.554557, 1.487, 0.909297], [12.836913, 0.0, 0.96901], [5.636631, 1.487, 1.260519], [8.219824, 0.0, 1.175862], [15.176276, 1.487, 1.285346], [9.934702, 0.0, 3.341887], [2.52431, 1.487, 3.436613], [4.835729, -0.0, 3.786734], [12.397154, 1.487, 3.652101], [14.649964, 0.0, 3.617268], [7.188501, 1.487, 3.649003], [4.928789, -0.0, 0.023981], [12.205949, 1.487, -0.051061], [13.028962, 0.0, 4.626913], [5.498888, 1.487, 4.724507], [14.403669, -0.0, 1.815101], [7.350424, 1.487, 1.804674], [3.305229, -0.0, 2.900414], [10.818279, 1.487, 2.749889]]}}], "superlattice": {"thicknesses_A": {"β-Al₁.₂₅In₀.₂₅Ga₀.₅O₃": 14.0, "β-AlGaO₃": 13.8}, "atoms_held": [1, 4, 7, 10, 13, 16, 19, 22, 25, 28, 31, 34, 37, 40, 43, 46, 49, 52, 55, 58, 61, 64, 67, 70, 73, 76, 79, 82, 85, 88, 91, 94, 97, 100, 103, 106, 109, 112, 115, 118], "structure_before_relaxing_A": {"symbols": ["O", "O", "O", "O", "O", "O", "O", "O", "O", "O", "O", "O", "O", "O", "O", "O", "O", "O", "O", "O", "O", "O", "O", "O", "O", "O", "O", "O", "O", "O", "O", "O", "O", "O", "O", "O", "In", "In", "In", "Al", "Al", "Al", "Al", "Al", "Al", "Al", "Al", "Al", "Al", "Al", "Al", "Ga", "Ga", "Ga", "Al", "Al", "Al", "Ga", "Ga", "Ga", "O", "O", "O", "O", "O", "O", "O", "O", "O", "O", "O", "O", "O", "O", "O", "O", "O", "O", "O", "O", "O", "O", "O", "O", "O", "O", "O", "O", "O", "O", "O", "O", "O", "O", "O", "O", "Al", "Al", "Al", "Al", "Al", "Al", "Al", "Al", "Al", "Al", "Al", "Al", "Ga", "Ga", "Ga", "Ga", "Ga", "Ga", "Ga", "Ga", "Ga", "Ga", "Ga", "Ga"], "cell": [[14.462054, 0.0, 0.0], [0.0, 2.974, 0.0], [5.883697, 0.0, 27.85926]], "positions": [[3.033031, 0.0, 1.111595], [6.423755, 0.0, 5.79056], [9.814479, 0.0, 10.469525], [10.554557, 1.487, 0.909297], [13.945281, 1.487, 5.588262], [2.873951, 1.487, 10.267227], [12.836913, 0.0, 0.96901], [1.765583, 0.0, 5.647975], [5.156307, 0.0, 10.32694], [5.636631, 1.487, 1.260519], [9.027355, 1.487, 5.939484], [12.418079, 1.487, 10.618449], [8.219824, 0.0, 1.175862], [11.610548, 0.0, 5.854827], [15.001272, 0.0, 10.533792], [0.714222, 1.487, 1.285346], [4.104946, 1.487, 5.964311], [7.49567, 1.487, 10.643276], [9.934702, 0.0, 3.341887], [13.325426, 0.0, 8.020852], [16.71615, 0.0, 12.699817], [2.52431, 1.487, 3.436613], [5.915034, 1.487, 8.115578], [9.305758, 1.487, 12.794543], [4.835729, 0.0, 3.786734], [8.226453, 0.0, 8.465699], [11.617177, 0.0, 13.144664], [12.397154, 1.487, 3.652101], [15.787878, 1.487, 8.331066], [4.716548, 1.487, 13.010031], [14.649964, 0.0, 3.617268], [3.578634, 0.0, 8.296233], [6.969358, 0.0, 12.975198], [7.188501, 1.487, 3.649003], [10.579225, 1.487, 8.327968], [13.969949, 1.487, 13.006933], [4.928789, 0.0, 0.023981], [8.319513, 0.0, 4.702946], [11.710237, 0.0, 9.381911], [18.089646, 1.487, 27.808199], [1.134619, 1.487, 4.627904], [4.525343, 1.487, 9.306869], [13.028962, 0.0, 4.626913], [16.419686, 0.0, 9.305878], [5.348356, 0.0, 13.984843], [5.498888, 1.487, 4.724507], [8.889612, 1.487, 9.403472], [12.280336, 1.487, 14.082437], [14.403669, 0.0, 1.815101], [3.332339, 0.0, 6.494066], [6.723063, 0.0, 11.173031], [7.350424, 1.487, 1.804674], [10.741148, 1.487, 6.483639], [14.131872, 1.487, 11.162604], [3.305229, 0.0, 2.900414], [6.695953, 0.0, 7.579379], [10.086677, 0.0, 12.258344], [10.818279, 1.487, 2.749889], [14.209003, 1.487, 7.428854], [3.137673, 1.487, 12.107819], [13.422388, 0.0, 15.011028], [16.813581, 0.0, 19.618483], [5.74272, 0.0, 24.225938], [6.191361, 1.487, 15.011028], [9.582554, 1.487, 19.618483], [12.973747, 1.487, 24.225938], [8.510158, 0.0, 15.012178], [11.901351, 0.0, 19.619633], [15.292544, 0.0, 24.227088], [15.741185, 1.487, 15.012178], [4.670324, 1.487, 19.619633], [8.061517, 1.487, 24.227088], [3.828497, 0.0, 15.219025], [7.21969, 0.0, 19.82648], [10.610883, 0.0, 24.433935], [11.059524, 1.487, 15.219025], [14.450717, 1.487, 19.82648], [17.84191, 1.487, 24.433935], [5.444987, 0.0, 17.46222], [8.83618, 0.0, 22.069675], [12.227373, 0.0, 26.67713], [12.676013, 1.487, 17.46222], [16.067206, 1.487, 22.069675], [19.458399, 1.487, 26.67713], [15.225379, 0.0, 17.669067], [18.616572, 0.0, 22.276522], [7.545711, 0.0, 26.883977], [7.994352, 1.487, 17.669067], [11.385545, 1.487, 22.276522], [14.776738, 1.487, 26.883977], [10.31315, 0.0, 17.670217], [13.704343, 0.0, 22.277672], [17.095536, 0.0, 26.885127], [17.544176, 1.487, 17.670217], [6.473315, 1.487, 22.277672], [9.864508, 1.487, 26.885127], [15.092141, 0.0, 14.046657], [4.02128, 0.0, 18.654112], [7.412473, 0.0, 23.261567], [7.861114, 1.487, 14.046657], [11.252307, 1.487, 18.654112], [14.6435, 1.487, 23.261567], [8.643396, 0.0, 18.634588], [12.034589, 0.0, 23.242043], [15.425782, 0.0, 27.849498], [15.874423, 1.487, 18.634588], [19.265616, 1.487, 23.242043], [8.194755, 1.487, 27.849498], [10.161116, 0.0, 15.805977], [13.552309, 0.0, 20.413432], [16.943502, 0.0, 25.020887], [17.392142, 1.487, 15.805977], [6.321281, 1.487, 20.413432], [9.712474, 1.487, 25.020887], [13.574422, 0.0, 16.875267], [16.965615, 0.0, 21.482722], [5.894754, 0.0, 26.090177], [6.343395, 1.487, 16.875267], [9.734588, 1.487, 21.482722], [13.125781, 1.487, 26.090177]]}, "structure_after_relaxing_A": {"symbols": ["O", "O", "O", "O", "O", "O", "O", "O", "O", "O", "O", "O", "O", "O", "O", "O", "O", "O", "O", "O", "O", "O", "O", "O", "O", "O", "O", "O", "O", "O", "O", "O", "O", "O", "O", "O", "In", "In", "In", "Al", "Al", "Al", "Al", "Al", "Al", "Al", "Al", "Al", "Al", "Al", "Al", "Ga", "Ga", "Ga", "Al", "Al", "Al", "Ga", "Ga", "Ga", "O", "O", "O", "O", "O", "O", "O", "O", "O", "O", "O", "O", "O", "O", "O", "O", "O", "O", "O", "O", "O", "O", "O", "O", "O", "O", "O", "O", "O", "O", "O", "O", "O", "O", "O", "O", "Al", "Al", "Al", "Al", "Al", "Al", "Al", "Al", "Al", "Al", "Al", "Al", "Ga", "Ga", "Ga", "Ga", "Ga", "Ga", "Ga", "Ga", "Ga", "Ga", "Ga", "Ga"], "cell": [[14.462054, 0.0, 0.0], [0.0, 2.974, 0.0], [5.883697, 0.0, 27.85926]], "positions": [[3.049546, -0.0, 1.143589], [6.423755, 0.0, 5.79056], [9.823502, -0.0, 10.475776], [10.558445, 1.487, 0.960109], [13.945281, 1.487, 5.588262], [2.862991, 1.487, 10.314321], [12.848398, -0.0, 1.018263], [1.765583, 0.0, 5.647975], [5.170133, 0.0, 10.309942], [5.618909, 1.487, 1.262994], [9.027355, 1.487, 5.939484], [12.461493, 1.487, 10.624611], [8.215767, -0.0, 1.213851], [11.610548, 0.0, 5.854827], [15.004747, 0.0, 10.512409], [0.72495, 1.487, 1.28951], [4.104946, 1.487, 5.964311], [7.505664, 1.487, 10.657712], [9.942232, -0.0, 3.371272], [13.325426, 0.0, 8.020852], [16.507337, -0.0, 12.794568], [2.529233, 1.487, 3.443485], [5.915034, 1.487, 8.115578], [9.308689, 1.487, 12.814251], [4.848023, -0.0, 3.798172], [8.226453, 0.0, 8.465699], [11.700103, 0.0, 13.057549], [12.412129, 1.487, 3.663169], [15.787878, 1.487, 8.331066], [4.593681, 1.487, 13.016031], [14.660704, -0.0, 3.62568], [3.578634, 0.0, 8.296233], [6.897755, -0.0, 12.977536], [7.18404, 1.487, 3.658169], [10.579225, 1.487, 8.327968], [14.157848, 1.487, 13.046937], [4.925522, 0.0, 0.012847], [8.319513, 0.0, 4.702946], [11.724314, -0.0, 9.399953], [18.094923, 1.487, 27.876607], [1.134619, 1.487, 4.627904], [4.527035, 1.487, 9.331559], [13.034191, -0.0, 4.641795], [16.419686, 0.0, 9.305878], [5.252203, -0.0, 13.984246], [5.507759, 1.487, 4.740731], [8.889612, 1.487, 9.403472], [12.419264, 1.487, 13.967416], [14.419749, -0.0, 1.836376], [3.332339, 0.0, 6.494066], [6.716798, 0.0, 11.166684], [7.32913, 1.487, 1.817493], [10.741148, 1.487, 6.483639], [14.176335, 1.487, 11.189873], [3.321136, -0.0, 2.928813], [6.695953, 0.0, 7.579379], [10.101078, -0.0, 12.266264], [10.823008, 1.487, 2.793055], [14.209003, 1.487, 7.428854], [2.957903, 1.487, 12.194366], [13.404854, 0.0, 14.973994], [16.813581, 0.0, 19.618483], [5.734823, 0.0, 24.218004], [6.188161, 1.487, 14.967599], [9.582554, 1.487, 19.618483], [12.984787, 1.487, 24.180847], [8.498367, 0.0, 14.960061], [11.901351, 0.0, 19.619633], [15.277764, -0.0, 24.24584], [15.750899, 1.487, 14.99065], [4.670324, 1.487, 19.619633], [8.032166, 1.487, 24.215241], [3.833167, 0.0, 15.191056], [7.21969, 0.0, 19.82648], [10.616333, -0.0, 24.460177], [11.049256, 1.487, 15.234284], [14.450717, 1.487, 19.82648], [17.828939, 1.487, 24.418468], [5.443981, 0.0, 17.445198], [8.83618, 0.0, 22.069675], [12.451905, 0.0, 26.588616], [12.676882, 1.487, 17.460686], [16.067206, 1.487, 22.069675], [19.444067, 1.487, 26.64996], [15.21047, 0.0, 17.657324], [18.616572, 0.0, 22.276522], [7.431732, -0.0, 26.996497], [7.98407, 1.487, 17.658008], [11.385545, 1.487, 22.276522], [14.906911, 1.487, 26.886448], [10.302828, -0.0, 17.666028], [13.704343, 0.0, 22.277672], [17.164772, 0.0, 26.886392], [17.541326, 1.487, 17.660389], [6.473315, 1.487, 22.277672], [9.654497, 1.487, 26.840473], [15.085234, 0.0, 14.035248], [4.02128, 0.0, 18.654112], [7.395612, 0.0, 23.242563], [7.855485, 1.487, 13.978852], [11.252307, 1.487, 18.654112], [14.642702, 1.487, 23.233351], [8.639833, 0.0, 18.621425], [12.034589, 0.0, 23.242043], [15.523215, 0.0, 27.860734], [15.86358, 1.487, 18.61579], [19.265616, 1.487, 23.242043], [8.040642, 1.487, 27.967612], [10.139733, 0.0, 15.790911], [13.552309, 0.0, 20.413432], [16.946718, -0.0, 25.031522], [17.401228, 1.487, 15.788504], [6.321281, 1.487, 20.413432], [9.67715, 1.487, 24.985612], [13.557002, 0.0, 16.840196], [16.965615, 0.0, 21.482722], [5.869495, -0.0, 26.078293], [6.339452, 1.487, 16.838472], [9.734588, 1.487, 21.482722], [13.321502, 1.487, 26.001319]]}}, "run_times": ["r²SCAN relaxation of a strained layer in the DFT code (20 atoms): 27 s on 16 vCPUs (Intel Xeon).", "r²SCAN bands and permittivity of a strained layer in the DFT code (20 atoms): 112 s on 16 vCPUs (AMD EPYC).", "r²SCAN, HSE06, dielectric-dependent hybrid and spin–orbit levels of a strained layer in the DFT code (20 atoms): 102 s on 16 vCPUs (AMD EPYC).", "r²SCAN relaxation of a strained layer in the DFT code (20 atoms): 33 s on 16 vCPUs (AMD EPYC).", "r²SCAN bands and permittivity of a strained layer in the DFT code (20 atoms): 64 s on 16 vCPUs (Intel Xeon).", "r²SCAN, HSE06, dielectric-dependent hybrid and spin–orbit levels of a strained layer in the DFT code (20 atoms): 37 s on 16 vCPUs (AMD EPYC).", "r²SCAN relaxation of the superlattice (120 atoms): 137 s on 16 vCPUs (Intel Xeon)."]}